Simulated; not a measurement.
{"formula": "NaYMnWO6", "space_group": "P2_1", "property": "magnetic ordering temperature, exchange couplings and magnons", "method": {"name": "r²SCAN+U (U = 1.7 eV on Mn and 3 eV on W) fit to collinear orders' energies, with a classical Monte Carlo", "program": "The DFT code and UppASD 6.0.2", "known_error": "On oxides and fluorides with a U it was mostly too low, and came within a quarter of the measured ordering temperature for 7 of 9 in our first test but only 1 of 11 in a second, where it gave 0.1 to 2 times the measured one, and it was far too high for a ferromagnetic iodide."}, "notes": ["The couplings are from the energies of collinear orders, with the relaxed crystal held. 21 runs were made, in cells of up to 40 atoms. The k-meshes have 18 to 36 points.", "The magnons are from linear spin-wave theory without anisotropy.", "The Curie–Weiss temperature is much rougher than an ordering temperature, and can have the wrong sign where couplings compete.", "A coupling's neighbours are the number of such pairs that an atom of its first site has, on average.", "With the same couplings, quantum spins S would have mean-field and Curie–Weiss temperatures (S + 1)/S times as large as these classical ones.", "With a U the couplings and magnons may still be too strong. Classical spins order too low, which can hide that in the temperature.", "The values leave out spin–orbit coupling.", "The remaining notes are on the crystal's structure and ground state.", "In our tests on oxides of divalent Mn or Ni, the gap in r²SCAN with a U was mostly too narrow, by up to 1.8 eV.", "With spin–orbit coupling a gap in r²SCAN+U is usually too narrow, so it needn't be nearer the real one than the gap without.", "r²SCAN+U can choose the wrong magnetic order, or give one to a crystal that really has none."], "caution": "Some of these results are doubtful; see the notes after them.", "structure": {"cell": {"a": 5.393, "b": 5.586, "c": 7.897, "beta": 90.22}, "sites": [["Na", "2a", 0.2483, 0, 0.499], ["Y", "2a", 0.234, 0.1001, 0.9989], ["Mn", "2a", 0.2519, 0.545, 0.7432], ["W", "2a", 0.263, 0.5346, 0.2594], ["O", "2a", 0.0306, 0.8428, 0.8193], ["O", "2a", 0.0689, 0.808, 0.1792], ["O", "2a", 0.1694, 0.5729, 0.48], ["O", "2a", 0.3637, 0.4923, 0.0066], ["O", "2a", 0.4092, 0.2303, 0.2844], ["O", "2a", 0.4395, 0.1994, 0.724]], "relaxed_in": "r²SCAN+U (U = 1.7 eV on Mn and 3 eV on W)", "starting_structure": "a calculated one from the Materials Project"}, "values": {"neel_temperature_K": 5.8, "mean_field_temperature_K": 9.6, "curie_weiss_temperature_K": -22, "model_keeps_the_order": true, "magnon_bandwidth_meV": 1.6, "fastest_magnon_speed_km_per_s": 1.0, "slowest_magnon_speed_km_per_s": 0.42, "mean_spins_with_what_they_induce_μB": {"Mn": 5.0}, "chief_couplings": [{"pair": "Mn–Mn", "distance_Å": 5.39, "neighbours": 2, "spins": "opposed", "J_meV": -0.37}, {"pair": "Mn–Mn", "distance_Å": 5.46, "neighbours": 2, "spins": "opposed", "J_meV": -0.52}, {"pair": "Mn–Mn", "distance_Å": 5.46, "neighbours": 2, "spins": "parallel", "J_meV": -0.19}, {"pair": "Mn–Mn", "distance_Å": 5.59, "neighbours": 2, "spins": "parallel", "J_meV": -0.51}, {"pair": "Mn–Mn", "distance_Å": 5.59, "neighbours": 2, "spins": "opposed", "J_meV": -0.19}, {"pair": "Mn–Mn", "distance_Å": 5.63, "neighbours": 2, "spins": "parallel", "J_meV": -0.08}, {"pair": "Mn–Mn", "distance_Å": 7.76, "neighbours": 2, "spins": "opposed", "J_meV": -0.6}, {"pair": "Mn–Mn", "distance_Å": 7.9, "neighbours": 2, "spins": "opposed", "J_meV": -0.35}]}, "ground_state": {"method": "r²SCAN+U", "program": "dft", "energy_above_hull_meV_per_atom": 0, "magnetic_order": "antiferromagnetic"}, "notes_on_the_results": {"notes": ["They are fitted to E = −Σ J e·e over pairs of unit vectors, so a positive J favours parallel spins. There are 8 couplings, out to 7.9 Å, which take in those of longer bonds. The fit has no separate term for one bond within that reach, at 7.76 Å, so its coupling is either missing or taken in by others. The fit misses the energies by 0.00 meV per spin, where those energies span 4.1 meV per spin.", "All of one atom's couplings add up to: Mn +2.49 meV. In such a sum each counts as positive where it favours this order. In the model, parallel spins lie 4.0 meV per spin above this order, with the structure held.", "In the model this order is stable against every small turn, so no spiral, canting or other order lies lower.", "Couplings that oppose this order cancel 38% of those that favour it. The Monte Carlo's figure is sensitive to errors in that share.", "The remaining notes are on the crystal's structure and ground state.", "The ground state's band edges weren't searched for again with spin–orbit coupling, so its gap with that may be too wide."]}, "run_times": {"this_property": ["r²SCAN+U single point, 20 runs (spin-polarised): from 23 s (40 atoms, 18 k-points) to 58 s (40 atoms, 3×3×3 k-mesh) on 16 vCPUs (Intel Xeon), summing to 12 min.", "r²SCAN+U single point (20 atoms, 36 k-points, spin-polarised): 46 s on 4 vCPUs (Intel Xeon).", "UppASD, classical Heisenberg Monte Carlo temperature scan with the model's ground state and spin waves (4 spins and 32 couplings per cell, supercells of some thousands of spins): 26 s on 16 vCPUs (AMD EPYC).", "Together these used 3.5 vCPU-hours."]}}